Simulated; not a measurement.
{"what": "The passage of one Cd atom through monolayer 1H-WS₂ with two S vacancies, one in each face and as close as they can be.", "series": ["Metals through monolayer 1H-WS₂ with two S vacancies, one in each face and as close as they can be (the metal changes)", "Cd through openings in monolayer 1H-WS₂ (the opening changes)", "Cd through sheets with two chalcogen vacancies, one in each face and as close as they can be (the sheet changes)"], "method": "Plane-wave PAW DFT in our DFT code, with a smooth cutoff about 390 eV, Gaussian smearing of 0.01 eV, a dipole correction and a search for lower electronic states at each minimum and top. Structures, and every value that names no other method, are from r²SCAN+rVV10 on Γ alone, at its own lattice constant. The values of HSE06+rVV10, rev-vdW-DF2, RPBE are single points at those structures, and not their own minima or saddles. HSE06's rVV10 has our DFT code's own fitted damping. RPBE has no dispersion. Each value under energies includes the change that r²SCAN+rVV10 gave on a Γ-centred 3×3 k-mesh. The periodic cell is neutral, with one guest, and the sheet free-standing, with no substrate, metal film or field. Energies are static, with no zero-point or thermal terms, and with collinear spin and no spin–orbit coupling.", "search": "The learned potential PET-MAD-S 1.6 proposed the structures: it dropped the atom on up to ten spots of each face (or of one, where they're alike) and put it at 16 random places in the sheet, all within 2.4 Å of the defect's middle, and relaxed 8 ways through, of which 3 had their minima relaxed in DFT. The minima and tops given here were then relaxed in r²SCAN+rVV10, with every atom free and the cell fixed, the tops by a climbing elastic band. The atom was also dropped into the widest channel in r²SCAN+rVV10 itself. The path is the lowest over all those hops, which may be joined through copies by symmetry. Hops that looked far lower than the highest weren't climbed. No path was tried on which the atom stays behind in place of one of the sheet's, so a lower route may exist.", "lab_check": "The barriers are unchecked, as we found no measured one for a metal's passage through a known opening. Against related measurements, mostly on supported sheets or bulk crystals, r²SCAN+rVV10 missed two of our marks. Taking a top under the free atom's energy plus 0.3 eV as passable, it gave 4 of 5 reported outcomes (3 of them inferred with DFT's help), but not the only one that was blocked, Au at bilayer silica. For K on graphene it gave a binding 46% (0.46 eV) stronger, and a height just over 7% lower, than those on graphite, against marks of 25% and 7%. It met our marks on 6 bond lengths in graphene's holes (1.2% off on average; 4 are EXAFS fits of N-doped carbon powders) and on adatoms' sites and magnetism (5 of 6 right, but not Co's site).", "known_errors": "The search can miss a lower path or minimum. A second one, with other random starts and twice the effort, moved 5 of 58 random cases' barriers by over 0.1 eV: one down by 0.4 eV (53%), and four up by 8 to 14%. Another learned potential led DFT to a barrier over 0.1 eV lower in 2 of 27 (by 4 to 5%), and to such a deeper minimum in 1 of 28 (by 7% of its binding). Cells about twice as large moved 10 barriers by 0.05 eV on average (1.5% of their mean, but 45% of the smallest), and their binding energies by up to 7%, though the cases that depend most on the k-mesh weren't among them. In 4 cases VASP, on the same structures, differed by up to 0.02 eV in the barrier (at most 8%) and up to 0.13 eV in the binding energy (29% of that one).", "definitions": "A minimum counts if the guest has pulled none of the sheet's atoms from its place and lies within 3.2 Å of the defect's axis, or else only where no other was found. A landing is the lowest such one that an atom dropped from that side relaxed into, which can lie within the sheet, or at which the proposed paths stopped at over 2.1 Å from the middle on that side, if the way from there has the same top. A barrier is the path's top over that landing, so it leaves out the energy to get away again afterwards. The binding energy is the free atom's and the empty sheet's, less that of the deepest minimum that counts, which needn't lie on the path. A height is over the sheet's middle plane, as that lies about the atom. The solid metal is hcp Cd.", "empty_sheet": {"cell": "W27S52", "unstrained_lattice_constant_A": 3.17, "faces_are_alike": true, "widest_straight_channel_radius_to_the_nuclei_A": 1.73, "cell_moment_muB": {"r²SCAN+rVV10": 0.0, "HSE06+rVV10": 0.0, "rev-vdW-DF2": 0.0, "RPBE": 0.0}, "highest_filled_and_lowest_empty_level_from_the_upper_vacuum_eV": {"r²SCAN+rVV10": [-5.91, -4.51], "HSE06+rVV10": [-6.19, -4.34]}, "about": "This is the lowest form that was found from starts near the plain cut. One whose atoms have hopped to other sites could be lower.", "largest_move_as_the_opening_relaxed_A": 0.19}, "free_atom_moment_muB": {"r²SCAN+rVV10": 0.0, "HSE06+rVV10": 0.0, "rev-vdW-DF2": 0.0, "RPBE": 0.0}, "energies": {"barrier_from_above_eV": {"r²SCAN+rVV10": 4.98, "HSE06+rVV10": 4.66, "rev-vdW-DF2": 5.37, "RPBE": 6.1}, "binding_energy_eV": {"r²SCAN+rVV10": 0.31, "HSE06+rVV10": 0.32, "rev-vdW-DF2": 0.22, "RPBE": -0.18}, "top_over_the_free_atom_eV": {"r²SCAN+rVV10": 4.67, "HSE06+rVV10": 4.33, "rev-vdW-DF2": 5.15, "RPBE": 6.28}, "deepest_minimum_over_the_solid_metal_eV": {"r²SCAN+rVV10": 1.02}, "top_over_the_solid_metal_eV": {"r²SCAN+rVV10": 5.99}, "deepest_minimum_over_an_adatom_on_the_perfect_sheet_eV": {"r²SCAN+rVV10": -0.1, "HSE06+rVV10": -0.1, "rev-vdW-DF2": -0.06, "RPBE": 0.03}, "top_over_an_adatom_on_the_perfect_sheet_eV": {"r²SCAN+rVV10": 4.88, "HSE06+rVV10": 4.55, "rev-vdW-DF2": 5.31, "RPBE": 6.13}}, "agreement": {"barrier_from_above": "The 4 functionals span 1.44 eV (29% of r²SCAN+rVV10's value), and agree on the sign.", "binding_energy": "The 4 functionals span 0.50 eV (161% of r²SCAN+rVV10's value), and differ in sign.", "top_over_the_free_atom": "The 4 functionals span 1.95 eV (42% of r²SCAN+rVV10's value), and agree on the sign."}, "rates": {"about": "log₁₀ of the passages a second of an atom at the upper landing, by Arrhenius's law with an assumed, and not calculated, attempt frequency of 10¹³ per second. It leaves out getting away on the far side, and the atom's leaving by easier ways.", "at_100_C": {"r²SCAN+rVV10": -54.3, "HSE06+rVV10": -49.9, "rev-vdW-DF2": -59.5, "RPBE": -69.4, "spread_in_decades": 19.4}, "at_400_C": {"r²SCAN+rVV10": -24.3, "HSE06+rVV10": -21.9, "rev-vdW-DF2": -27.2, "RPBE": -32.7, "spread_in_decades": 10.8}}, "landing_from_above": {"height_A": 3.84, "nearest_neighbours_A": {"S": [3.8, 3.8, 3.81, 3.81, 3.82, 3.82], "W": [4.17, 4.18, 4.18]}, "guest_hirshfeld_moment_muB": 0.0, "guest_bader_charge_e": 0.05, "largest_move_of_a_sheet_atom_A": 0.01, "cell_moment_muB": {"r²SCAN+rVV10": 0.0, "HSE06+rVV10": 0.0, "rev-vdW-DF2": 0.0, "RPBE": 0.0}, "highest_filled_and_lowest_empty_level_from_the_upper_vacuum_eV": {"r²SCAN+rVV10": [-5.54, -4.58], "HSE06+rVV10": [-5.68, -4.39]}}, "top_of_the_path": {"height_A": -0.0, "nearest_neighbours_A": {"W": [2.51, 2.53, 2.56, 3.13]}, "guest_hirshfeld_moment_muB": 0.0, "guest_bader_charge_e": -0.04, "sheet_bonds_opened": ["W–W from 2.84 to 4.65 Å", "W–W from 2.84 to 4.88 Å"], "sheet_bonds_made": ["S–W from 4.14 to 2.53 Å", "S–W from 4.14 to 2.53 Å"], "largest_move_of_a_sheet_atom_A": 1.68, "cell_moment_muB": {"r²SCAN+rVV10": 0.0, "HSE06+rVV10": 0.0, "rev-vdW-DF2": 0.0, "RPBE": 0.0}, "highest_filled_and_lowest_empty_level_from_the_upper_vacuum_eV": {"r²SCAN+rVV10": [-5.36, -4.65], "HSE06+rVV10": [-5.68, -4.54]}, "energy_of_bending_the_sheet_alone_eV": 6.08}, "path": {"about": "From above to below, in r²SCAN+rVV10, without the finer mesh. Energies count from the landing from above, and the images' include the smearing's entropy.", "steps": [{"minimum_eV": 0.0, "height_A": 3.84, "nearest_neighbours_A": {"S": [3.8, 3.8, 3.81, 3.81, 3.82, 3.82], "W": [4.17, 4.18, 4.18]}}, {"hop": "climbed", "top_eV": 4.93, "images_height_A": [3.84, 2.29, 1.89, 1.23, -0.0, -1.44, -1.91, -2.28, -3.84], "images_eV": [0.0, 0.41, 3.06, 3.85, 4.93, 3.68, 2.73, 0.41, 0.0], "images_cell_moment_muB": [0, 0, 0, 0, 0, 0, 0, 0, 0]}, {"minimum_eV": 0.0, "height_A": -3.84, "nearest_neighbours_A": {"S": [3.8, 3.8, 3.81, 3.81, 3.82, 3.82], "W": [4.17, 4.18, 4.18]}}], "crosses_this_far_from_the_axis_A": 0.8, "higher_paths_tops_eV": [5.28]}, "structures": {"about": "Cartesian positions in Å, from r²SCAN+rVV10, of the guest and of 24 of the sheet's atoms about its way.", "cell": [[14.265, 8.236, 0.0], [-14.265, 8.236, 0.0], [0.0, 0.0, 17.0]], "empty": ["W 3.12 -1.80 0.00", "W 1.42 0.82 0.00", "S 3.05 0.02 1.56", "S 3.05 0.02 -1.56", "W 4.71 0.92 0.00", "W -1.42 0.82 0.00", "W -3.15 3.62 0.00", "S -1.54 2.64 1.56", "S -1.54 2.64 -1.56", "W 0.00 3.60 0.00", "S 1.54 2.64 1.56", "S 1.54 2.64 -1.56", "W 3.15 3.62 0.00", "S 4.74 2.74 -1.56", "W -1.56 -4.54 0.00", "W -3.12 -1.80 0.00", "S -1.51 -2.65 1.56", "S -1.51 -2.65 -1.56", "W 1.56 -4.54 0.00", "W 0.00 -1.64 0.00", "S 1.51 -2.65 1.56", "S 1.51 -2.65 -1.56", "S -3.05 0.02 1.56", "S -3.05 0.02 -1.56"], "landing_from_above": ["Cd 0.01 0.01 3.84", "W 3.12 -1.80 0.00", "W 1.42 0.82 -0.01", "S 3.05 0.02 1.56", "S 3.06 0.02 -1.56", "W 4.71 0.92 0.00", "W -1.42 0.82 -0.01", "W -3.15 3.62 0.00", "S -1.54 2.63 1.56", "S -1.54 2.64 -1.56", "W 0.00 3.60 0.00", "S 1.54 2.63 1.56", "S 1.54 2.64 -1.56", "W 3.15 3.62 0.00", "S 4.74 2.74 -1.56", "W -1.56 -4.54 0.00", "W -3.12 -1.80 0.00", "S -1.51 -2.65 1.56", "S -1.51 -2.65 -1.56", "W 1.56 -4.54 0.00", "W 0.00 -1.64 -0.01", "S 1.51 -2.65 1.56", "S 1.51 -2.65 -1.56", "S -3.05 0.02 1.56", "S -3.06 0.02 -1.56"], "top_of_the_path": ["Cd 0.80 0.24 0.00", "W 3.09 -1.90 0.00", "W 2.81 1.77 0.00", "S 3.24 -0.03 1.58", "S 3.24 -0.03 -1.58", "W 5.03 0.65 0.00", "W -1.71 0.71 0.00", "W -3.12 3.57 0.00", "S -1.51 2.57 1.54", "S -1.51 2.57 -1.54", "W 0.02 3.65 0.00", "S 1.67 3.06 1.63", "S 1.67 3.06 -1.63", "W 3.14 4.18 0.00", "S 4.63 2.69 -1.49", "W -1.71 -4.62 0.00", "W -3.24 -1.90 0.00", "S -1.72 -2.83 1.62", "S -1.72 -2.83 -1.62", "W 1.53 -4.57 0.00", "W -0.24 -2.04 0.00", "S 1.47 -2.74 1.57", "S 1.47 -2.74 -1.57", "S -3.20 -0.10 1.60", "S -3.20 -0.10 -1.60"]}, "run_times": ["relaxation with r²SCAN+rVV10 in our DFT code (3 atoms): 5 s on 8 vCPUs (AMD EPYC).", "starting structures, relaxed by the learned potential PET-MAD-S 1.6 (79 atoms): 45 s on 4 vCPUs (AMD EPYC).", "r²SCAN+rVV10 relaxations in our DFT code, with searches for lower electronic states, 20 runs (79 to 80 atoms): 65 to 883 s each on 16 vCPUs (AMD EPYC, Intel Xeon).", "a search for resting places and paths, by the learned potential PET-MAD-S 1.6 (80 atoms): 971 s on 8 vCPUs (Intel Xeon).", "r²SCAN+rVV10 climbing elastic band in our DFT code, with a search for lower electronic states at its top, 3 runs (80 atoms): 519 to 672 s each on 16 vCPUs (AMD EPYC).", "single points in our DFT code, with searches for lower electronic states, by r²SCAN+rVV10, rev-vdW-DF2, RPBE, 4 runs (1 to 80 atoms): 16 to 514 s each on 16 vCPUs (AMD EPYC).", "HSE06+rVV10 single point in our DFT code, started from r²SCAN+rVV10's, with searches for lower electronic states, 3 runs (79 to 80 atoms): 26 to 45 s each on one H200.", "single points in our DFT code, with searches for lower electronic states, by r²SCAN+rVV10 (79 atoms): 165 s on 16 vCPUs (AMD EPYC).", "HSE06+rVV10 single point in our DFT code, started from r²SCAN+rVV10's, with searches for lower electronic states (1 atoms): 13 s on one H100.", "r²SCAN+rVV10 relaxation of the solid metal in our DFT code (2 atoms): 7 s on 8 vCPUs (AMD EPYC)."]}